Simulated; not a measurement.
{"formula": "BaS2O7", "space_group": "P-1", "property": "large polarons", "method": {"name": "r²SCAN, by Fröhlich's model and Feynman's solution of it, from the band masses, the Born charges and the vibrations at Γ", "program": "dft", "known_error": "In our tests on six simple semiconductors and halides, the electrons' coupling lay within 20% of the value that follows from measurements in five (listed by Devreese, arXiv:cond-mat/0004497) and was half of it in CuCl (whose measured phonon we took from memory), and holes, edges of d or f bands and compounds of Pb, Bi or Po weren't tested."}, "notes": ["Masses are in electron masses, at the polar phonons' energy from each band edge, and α is the Fröhlich coupling. The model leaves out short-range forces, which can trap a carrier whatever its α.", "Here k is in the reciprocal vectors of the cell that is given.", "The remaining notes are on the crystal's structure and ground state.", "The gap in r²SCAN is typically 20 to 30% too narrow, by our tests."], "caution": "Some of these results are doubtful; see the notes after them.", "values": {"electron_frohlich_coupling": 5.97, "electron_polaron_binding_meV": null, "electron_polaron_mass_m_e": null, "hole_frohlich_coupling": null, "hole_polaron_binding_meV": null, "hole_polaron_mass_m_e": null, "mean_longitudinal_polar_phonon_meV": 29}, "structure": {"cell": {"a": 5.202, "b": 8.038, "c": 10.257, "alpha": 99.65, "beta": 103.44, "gamma": 108.95}, "sites": [["Ba", "1a", 0, 0, 0], ["Ba", "1h", 0.5, 0.5, 0.5], ["S", "2i", -0.007, 0.6942, 0.2783], ["S", "2i", 0.1703, 0.6917, 0.7803], ["O", "2i", 0.0018, 0.8039, 0.18], ["O", "2i", 0.195, 0.2939, 0.6408], ["O", "2i", -0.1075, 0.7036, 0.7744], ["O", "2i", 0.1736, 0.5161, 0.8345], ["O", "2i", 0.2658, 0.6976, 0.3536], ["O", "2i", 0.2116, 0.6646, 0.6448], ["O", "2i", 0.3993, 0.8399, 0.8903]], "relaxed_in": "r²SCAN", "starting_structure": "a guess, made by putting other elements into another crystal's structure, and relaxing or resizing it with learned potentials"}, "ground_state": {"method": "r²SCAN", "program": "dft", "energy_above_hull_meV_per_atom": 14, "magnetic_order": "none"}, "notes_on_the_results": {"notes": ["ε∞ is 2.12 and ε₀ is 5.98, and 1/ε∞ − 1/ε₀, as a mean over directions, is 0.301. The longitudinal polar modes that screen most lie between 7 and 163 meV. One mean stands for them only roughly.", "Electrons, at Γ: the conductivity mass is 0.65, and α uses ⟨√m⟩² = 0.65. Summed over the polar modes, α is 5.97, and with a mean phonon of 29 meV the length √(ħ/2mω) is 14.1 Å. The polaron is bound by 196 meV, and its mass is 4.6. The polaron's binding and mass count as no value, since so strongly coupled a carrier may well trap itself and hop, which a large polaron's model doesn't describe.", "Holes, at Γ: the conductivity mass is 3.1, and α uses ⟨√m⟩² = 6.6. Summed over the polar modes, α is 19.05, and with a mean phonon of 30 meV the length √(ħ/2mω) is 4.4 Å. The polaron is bound by 1230 meV, and its mass is 46000. With the band's anisotropy, the coupling is taken to add to the polaron's mass as α = 29.73 would in a round band. By direction and band, the masses run from about 1.4 to 51 or more, so one mass stands for them only roughly. The polaron's binding and mass are unsure, since so strongly coupled a carrier may well trap itself and hop, which a large polaron's model doesn't describe. None of these numbers for the holes counts as a value, since in r²SCAN another valley at the zone-boundary point k = (0, 0.5, −0.5), or a flat stretch of the band, lies within 0.05 eV of their edge, and the model leaves that out.", "The remaining notes are on the crystal's structure and ground state.", "The crystal's relaxation moved far from the starting structure."]}, "run_times": {"this_property": ["r²SCAN DFPT Γ-point phonons, permittivity and Born charges with their ground state (20 atoms, 30 k-points, further k-points of its own for the field's response): 65 s on 16 vCPUs (AMD EPYC).", "r²SCAN single point with band energies, 3 runs (20 atoms, 30 k-points): from 10 s (bands at 37 k-points) to 23 s (bands at 189 k-points) on 16 vCPUs (AMD EPYC), summing to 44 s.", "Together these used 29 vCPU-minutes."]}}